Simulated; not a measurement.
{"material": "amorphous Mg₀.₆Zr₀.₄O₁.₄ on 4H-SiC", "family": "amorphous insulators on GaN and silicon carbide", "design": {"channel": "4H-SiC", "host": "Mg", "guest": "Zr", "share": 0.4, "nitrogen": 0}, "what": "one periodic stack of amorphous Mg₀.₆Zr₀.₄O₁.₄ and 4H-SiC(0001), with two interfaces", "formula": "Mg27Zr18C120H24O75Si120", "method": "Quenched from the melt with the learned potential PET-MAD, and partly relaxed in r²SCAN with the channel's inner planes held. The barriers use this stack's line-up, HSE06 edges for the channel, and dielectric-dependent PBE0 edges for the vibrating glass. The channel is two mirrored halves, whose backs are capped with hydrogen and face each other across a gap.", "check_against_measurements": {"summary": "Barriers for holes were compared with 18 photoemission values from three groups, mostly of simple oxides on GaN. A change of insulator within one group's values was 0.63 eV off, against 1.03 eV for predicting no change, but among the metal oxides alone it was hardly better than predicting no change. Barriers for electrons failed the same check (1.6 eV off, no better than no change), and oxynitrides, the interface's own dipole and the other properties are unchecked.", "properties": {"barrier for holes": {"bar": "missed, with an error in a change of 0.63 eV, where 0.5 was allowed and predicting no change gives 1.03", "least_change_taken_as_resolved": "0.65 eV"}}, "failed": {"barrier for electrons": "an error in a change of 1.63 eV, against a bar of 0.50 and 1.60 for predicting no change"}}, "known_limit": "Against 12 measured cases on GaN and SiC, ten of this method's conduction edges were within about 0.8 eV, as often high as low. MgO's was about 3 eV too low, and that of an oxide of Al and Ti 1.5 eV too high. So a change in the barrier for electrons between insulators was no better than predicting none.", "caveats": ["By our own rule, a cell is partly crystallised if its cations' strongest Bragg peak is over half a perfect crystal's. Glassy ones have 0.15 to 0.4 of it, and some lie between.", "The hybrid's gaps of these glasses can miss those of real films by about 2 eV either way. Silica's is 9.9 eV against a measured 8.9 (Afanas'ev and Stesmans, 2000), and MgO's barriers on GaN are 2.3 eV for holes and 0.1 for electrons, against a measured 1.2 and 2.8 (Supardan and colleagues, 2019)."], "why_null": "On GaN, this method put the conduction edge about 3 eV too low for MgO, and 1.5 eV too high for an oxide of Al and Ti, so it gives no barrier for electrons for insulators like those.", "quench_ps": 13.8, "partly_crystallised": false, "strongest_bragg_peak_of_the_cations": 0.395, "barriers_ev": {"electrons": null, "holes": 2.995}, "r2scan_gap_at_one_k_point_ev": 2.118, "largest_force_left_ev_angstrom": 0.047, "structure_from_learned_potential": {"lattice_angstrom": [[9.228, 5.328, 0.0], [-9.228, 5.328, 0.0], [0.0, 0.0, 45.967]], "sites_fractional": [["Si", 0.001, 0.5051, 0.5958], ["Si", 0.1686, 0.8383, 0.5961], ["Si", 0.9985, 0.0043, 0.5976], ["Si", 0.166, 0.3373, 0.5961], ["Si", 0.3337, 0.6723, 0.5962], ["Si", 0.335, 0.1734, 0.5961], ["Si", 0.5005, 0.5051, 0.5958], ["Si", 0.6677, 0.839, 0.5964], ["Si", 0.5015, 0.0064, 0.5967], ["Si", 0.6679, 0.3394, 0.5963], ["Si", 0.8356, 0.672, 0.5962], ["Si", 0.8326, 0.1698, 0.5974], ["C", 0.1686, 0.6712, 0.582], ["C", 0.3352, 0.0059, 0.5829], ["C", 0.1665, 0.1702, 0.5832], ["C", 0.3335, 0.5044, 0.5829], ["C", 0.5008, 0.8383, 0.5831], ["C", 0.5007, 0.339, 0.5822], ["C", 0.6676, 0.6713, 0.5831], ["C", 0.8329, 0.0035, 0.5827], ["C", 0.6674, 0.1712, 0.583], ["C", 0.8341, 0.5049, 0.5824], ["C", 0.0011, 0.8385, 0.583], ["C", 0.9995, 0.336, 0.5829], ["Si", 0.167, 0.6674, 0.5413], ["Si", 0.3338, 0.0011, 0.5416], ["Si", 0.1663, 0.1669, 0.5418], ["Si", 0.3331, 0.5006, 0.5415], ["Si", 0.5002, 0.8344, 0.5416], ["Si", 0.5001, 0.3343, 0.5413], ["Si", 0.667, 0.6675, 0.5416], ["Si", 0.8331, 0.0005, 0.5417], ["Si", 0.6668, 0.1673, 0.5418], ["Si", 0.8334, 0.5008, 0.5415], ["Si", 0.0001, 0.8342, 0.5417], ["Si", 0.9996, 0.3334, 0.5417], ["C", 0.1667, 0.5, 0.5278], ["C", 0.3333, 0.8333, 0.5278], ["C", 0.1667, 1.0, 0.5278], ["C", 0.3333, 0.3333, 0.5278], ["C", 0.5, 0.6667, 0.5278], ["C", 0.5, 0.1667, 0.5278], ["C", 0.6667, 0.5, 0.5278], ["C", 0.8333, 0.8333, 0.5278], ["C", 0.6667, 1.0, 0.5278], ["C", 0.8333, 0.3333, 0.5278], ["C", 0.0, 0.6667, 0.5278], ["C", 0.0, 0.1667, 0.5278], ["Si", 0.1667, 0.5, 0.4866], ["Si", 0.3333, 0.8333, 0.4866], ["Si", 0.1667, 1.0, 0.4866], ["Si", 0.3333, 0.3333, 0.4866], ["Si", 0.5, 0.6667, 0.4866], ["Si", 0.5, 0.1667, 0.4866], ["Si", 0.6667, 0.5, 0.4866], ["Si", 0.8333, 0.8333, 0.4866], ["Si", 0.6667, 1.0, 0.4866], ["Si", 0.8333, 0.3333, 0.4866], ["Si", 0.0, 0.6667, 0.4866], ["Si", 0.0, 0.1667, 0.4866], ["C", 0.1667, 0.6667, 0.4729], ["C", 0.3333, 0.0, 0.4729], ["C", 0.1667, 0.1667, 0.4729], ["C", 0.3333, 0.5, 0.4729], ["C", 0.5, 0.8333, 0.4729], ["C", 0.5, 0.3333, 0.4729], ["C", 0.6667, 0.6667, 0.4729], ["C", 0.8333, 0.0, 0.4729], ["C", 0.6667, 0.1667, 0.4729], ["C", 0.8333, 0.5, 0.4729], ["C", 0.0, 0.8333, 0.4729], ["C", 0.0, 0.3333, 0.4729], ["Si", 0.1667, 0.6667, 0.4318], ["Si", 0.3333, 0.0, 0.4318], ["Si", 0.1667, 0.1667, 0.4318], ["Si", 0.3333, 0.5, 0.4318], ["Si", 0.5, 0.8333, 0.4318], ["Si", 0.5, 0.3333, 0.4318], ["Si", 0.6667, 0.6667, 0.4318], ["Si", 0.8333, 0.0, 0.4318], ["Si", 0.6667, 0.1667, 0.4318], ["Si", 0.8333, 0.5, 0.4318], ["Si", 0.0, 0.8333, 0.4318], ["Si", 0.0, 0.3333, 0.4318], ["C", 1.0, 0.5, 0.4183], ["C", 0.1667, 0.8333, 0.4183], ["C", 0.0, 0.0, 0.4183], ["C", 0.1667, 0.3333, 0.4183], ["C", 0.3333, 0.6667, 0.4183], ["C", 0.3333, 0.1667, 0.4183], ["C", 0.5, 0.5, 0.4183], ["C", 0.6667, 0.8333, 0.4183], ["C", 0.5, 1.0, 0.4183], ["C", 0.6667, 0.3333, 0.4183], ["C", 0.8333, 0.6667, 0.4183], ["C", 0.8333, 0.1667, 0.4183], ["Si", 1.0, 0.5, 0.3771], ["Si", 0.1667, 0.8333, 0.3771], ["Si", 0.0, 0.0, 0.3771], ["Si", 0.1667, 0.3333, 0.3771], ["Si", 0.3333, 0.6667, 0.3771], ["Si", 0.3333, 0.1667, 0.3771], ["Si", 0.5, 0.5, 0.3771], ["Si", 0.6667, 0.8333, 0.3771], ["Si", 0.5, 1.0, 0.3771], ["Si", 0.6667, 0.3333, 0.3771], ["Si", 0.8333, 0.6667, 0.3771], ["Si", 0.8333, 0.1667, 0.3771], ["C", 0.1667, 0.6667, 0.3634], ["C", 0.3333, 0.0, 0.3634], ["C", 0.1667, 0.1667, 0.3634], ["C", 0.3333, 0.5, 0.3634], ["C", 0.5, 0.8333, 0.3634], ["C", 0.5, 0.3333, 0.3634], ["C", 0.6667, 0.6667, 0.3634], ["C", 0.8333, 0.0, 0.3634], ["C", 0.6667, 0.1667, 0.3634], ["C", 0.8333, 0.5, 0.3634], ["C", 0.0, 0.8333, 0.3634], ["C", 0.0, 0.3333, 0.3634], ["H", 0.1667, 0.6667, 0.3401], ["H", 0.3333, 0.0, 0.3401], ["H", 0.1667, 0.1667, 0.3401], ["H", 0.3333, 0.5, 0.3401], ["H", 0.5, 0.8333, 0.3401], ["H", 0.5, 0.3333, 0.3401], ["H", 0.6667, 0.6667, 0.3401], ["H", 0.8333, 0.0, 0.3401], ["H", 0.6667, 0.1667, 0.3401], ["H", 0.8333, 0.5, 0.3401], ["H", 0.0, 0.8333, 0.3401], ["H", 0.0, 0.3333, 0.3401], ["Si", 0.0013, 0.5028, 0.0005], ["Si", 0.165, 0.8349, 0.9994], ["Si", 0.0022, 0.0073, 0.9993], ["Si", 0.1686, 0.3363, 0.0003], ["Si", 0.3348, 0.6655, 0.9998], ["Si", 0.3352, 0.1679, 0.9998], ["Si", 0.5032, 0.5015, 0.9999], ["Si", 0.6686, 0.8326, 0.9968], ["Si", 0.4997, 0.9968, 0.9993], ["Si", 0.6651, 0.3316, 0.0011], ["Si", 0.8348, 0.6688, 0.0008], ["Si", 0.8373, 0.1696, 0.9979], ["C", 0.1683, 0.6692, 0.0134], ["C", 0.3343, 0.0, 0.0132], ["C", 0.1691, 0.1694, 0.0135], ["C", 0.3356, 0.5005, 0.0138], ["C", 0.5026, 0.8331, 0.0127], ["C", 0.5005, 0.334, 0.0139], ["C", 0.668, 0.6688, 0.0134], ["C", 0.8331, 0.0018, 0.0122], ["C", 0.6679, 0.1648, 0.0127], ["C", 0.8327, 0.5001, 0.0139], ["C", 0.0009, 0.838, 0.0133], ["C", 0.0006, 0.3345, 0.0134], ["Si", 0.1671, 0.6673, 0.0546], ["Si", 0.3335, 0.9998, 0.0545], ["Si", 0.1671, 0.167, 0.0546], ["Si", 0.3338, 0.5001, 0.0547], ["Si", 0.5009, 0.8334, 0.0541], ["Si", 0.4999, 0.3335, 0.0549], ["Si", 0.6667, 0.6676, 0.0545], ["Si", 0.8328, 0.0002, 0.0539], ["Si", 0.6671, 0.1658, 0.0544], ["Si", 0.833, 0.5, 0.0549], ["Si", 0.0003, 0.8345, 0.0546], ["Si", 0.9997, 0.3331, 0.0546], ["C", 0.1667, 0.5, 0.0684], ["C", 0.3333, 0.8333, 0.0684], ["C", 0.1667, 1.0, 0.0684], ["C", 0.3333, 0.3333, 0.0684], ["C", 0.5, 0.6667, 0.0684], ["C", 0.5, 0.1667, 0.0684], ["C", 0.6667, 0.5, 0.0684], ["C", 0.8333, 0.8333, 0.0684], ["C", 0.6667, 1.0, 0.0684], ["C", 0.8333, 0.3333, 0.0684], ["C", 0.0, 0.6667, 0.0684], ["C", 0.0, 0.1667, 0.0684], ["Si", 0.1667, 0.5, 0.1096], ["Si", 0.3333, 0.8333, 0.1096], ["Si", 0.1667, 1.0, 0.1096], ["Si", 0.3333, 0.3333, 0.1096], ["Si", 0.5, 0.6667, 0.1096], ["Si", 0.5, 0.1667, 0.1096], ["Si", 0.6667, 0.5, 0.1096], ["Si", 0.8333, 0.8333, 0.1096], ["Si", 0.6667, 1.0, 0.1096], ["Si", 0.8333, 0.3333, 0.1096], ["Si", 0.0, 0.6667, 0.1096], ["Si", 0.0, 0.1667, 0.1096], ["C", 0.1667, 0.6667, 0.1233], ["C", 0.3333, 0.0, 0.1233], ["C", 0.1667, 0.1667, 0.1233], ["C", 0.3333, 0.5, 0.1233], ["C", 0.5, 0.8333, 0.1233], ["C", 0.5, 0.3333, 0.1233], ["C", 0.6667, 0.6667, 0.1233], ["C", 0.8333, 0.0, 0.1233], ["C", 0.6667, 0.1667, 0.1233], ["C", 0.8333, 0.5, 0.1233], ["C", 0.0, 0.8333, 0.1233], ["C", 0.0, 0.3333, 0.1233], ["Si", 0.1667, 0.6667, 0.1643], ["Si", 0.3333, 0.0, 0.1643], ["Si", 0.1667, 0.1667, 0.1643], ["Si", 0.3333, 0.5, 0.1643], ["Si", 0.5, 0.8333, 0.1643], ["Si", 0.5, 0.3333, 0.1643], ["Si", 0.6667, 0.6667, 0.1643], ["Si", 0.8333, 0.0, 0.1643], ["Si", 0.6667, 0.1667, 0.1643], ["Si", 0.8333, 0.5, 0.1643], ["Si", 0.0, 0.8333, 0.1643], ["Si", 0.0, 0.3333, 0.1643], ["C", 1.0, 0.5, 0.1779], ["C", 0.1667, 0.8333, 0.1779], ["C", 0.0, 0.0, 0.1779], ["C", 0.1667, 0.3333, 0.1779], ["C", 0.3333, 0.6667, 0.1779], ["C", 0.3333, 0.1667, 0.1779], ["C", 0.5, 0.5, 0.1779], ["C", 0.6667, 0.8333, 0.1779], ["C", 0.5, 1.0, 0.1779], ["C", 0.6667, 0.3333, 0.1779], ["C", 0.8333, 0.6667, 0.1779], ["C", 0.8333, 0.1667, 0.1779], ["Si", 1.0, 0.5, 0.2191], ["Si", 0.1667, 0.8333, 0.2191], ["Si", 0.0, 0.0, 0.2191], ["Si", 0.1667, 0.3333, 0.2191], ["Si", 0.3333, 0.6667, 0.2191], ["Si", 0.3333, 0.1667, 0.2191], ["Si", 0.5, 0.5, 0.2191], ["Si", 0.6667, 0.8333, 0.2191], ["Si", 0.5, 1.0, 0.2191], ["Si", 0.6667, 0.3333, 0.2191], ["Si", 0.8333, 0.6667, 0.2191], ["Si", 0.8333, 0.1667, 0.2191], ["C", 0.1667, 0.6667, 0.2328], ["C", 0.3333, 0.0, 0.2328], ["C", 0.1667, 0.1667, 0.2328], ["C", 0.3333, 0.5, 0.2328], ["C", 0.5, 0.8333, 0.2328], ["C", 0.5, 0.3333, 0.2328], ["C", 0.6667, 0.6667, 0.2328], ["C", 0.8333, 0.0, 0.2328], ["C", 0.6667, 0.1667, 0.2328], ["C", 0.8333, 0.5, 0.2328], ["C", 0.0, 0.8333, 0.2328], ["C", 0.0, 0.3333, 0.2328], ["H", 0.1667, 0.6667, 0.2561], ["H", 0.3333, 0.0, 0.2561], ["H", 0.1667, 0.1667, 0.2561], ["H", 0.3333, 0.5, 0.2561], ["H", 0.5, 0.8333, 0.2561], ["H", 0.5, 0.3333, 0.2561], ["H", 0.6667, 0.6667, 0.2561], ["H", 0.8333, 0.0, 0.2561], ["H", 0.6667, 0.1667, 0.2561], ["H", 0.8333, 0.5, 0.2561], ["H", 0.0, 0.8333, 0.2561], ["H", 0.0, 0.3333, 0.2561], ["O", 0.8379, 0.675, 0.6324], ["Zr", 0.8263, 0.0005, 0.7265], ["O", 0.0609, 0.4239, 0.8006], ["O", 0.8226, 0.0041, 0.6833], ["O", 0.8469, 0.1779, 0.9612], ["O", 0.2248, 0.3418, 0.9094], ["Mg", 0.9902, 0.1749, 0.6572], ["O", 0.1527, 0.2045, 0.7866], ["O", 0.0498, 0.6011, 0.8523], ["O", 0.0103, 0.0247, 0.9634], ["Mg", 0.8949, 0.4317, 0.8269], ["O", 0.8768, 0.0704, 0.904], ["Mg", 0.2781, 0.5067, 0.8183], ["O", 0.2636, 0.211, 0.854], ["O", 0.3392, 0.6861, 0.795], ["Mg", 0.0252, 0.2728, 0.7703], ["Mg", 0.0095, 0.6759, 0.6523], ["O", 0.663, 0.8365, 0.6329], ["Mg", 0.0043, 0.8574, 0.9432], ["Mg", 0.655, 0.3617, 0.8785], ["Mg", 0.6903, 0.9899, 0.9346], ["O", 0.1608, 0.1883, 0.6804], ["O", 0.0232, 0.6627, 0.7938], ["O", 0.172, 0.8351, 0.6313], ["O", 0.7734, 0.2998, 0.8569], ["O", 0.0082, 0.5163, 0.6309], ["O", 0.1678, 0.3422, 0.6324], ["O", 0.8489, 0.5251, 0.6864], ["O", 0.1637, 0.6792, 0.6843], ["Mg", 0.5088, 0.2035, 0.7123], ["O", 0.8469, 0.7798, 0.9124], ["O", 0.3339, 0.6597, 0.9645], ["O", 0.6603, 0.3439, 0.6314], ["O", 0.2571, 0.6724, 0.9083], ["Zr", 0.1505, 0.5989, 0.773], ["O", 0.4376, 0.2407, 0.7847], ["Zr", 0.6849, 0.6213, 0.9325], ["Mg", 0.379, 0.882, 0.7157], ["Mg", 0.3412, 0.5032, 0.9418], ["O", 0.3271, 0.513, 0.6799], ["O", 0.1577, 0.8352, 0.9636], ["O", 0.5115, 0.3507, 0.6823], ["Mg", 0.3254, 0.8518, 0.6569], ["O", 0.4927, 0.9891, 0.9625], ["Zr", 0.297, 0.0347, 0.765], ["O", 0.7345, 0.4056, 0.7979], ["O", 0.0004, 0.5251, 0.7383], ["O", 0.492, 0.8526, 0.6824], ["Mg", 0.9255, 0.9339, 0.8862], ["Mg", 0.5115, 0.1803, 0.6544], ["O", 0.327, 0.7019, 0.7381], ["Mg", 0.5559, 0.4072, 0.8132], ["Zr", 0.3887, 0.4191, 0.878], ["Zr", 0.2628, 0.0631, 0.8822], ["O", 0.0118, 0.0149, 0.7322], ["O", 0.0192, 0.3643, 0.6865], ["Mg", 0.2953, 0.7963, 0.9442], ["Mg", 0.6188, 0.2434, 0.7705], ["O", 0.1962, 0.9555, 0.8022], ["O", 0.1109, 0.0331, 0.9101], ["Mg", 0.1943, 0.5232, 0.7114], ["Zr", 0.1617, 0.0284, 0.7012], ["O", 0.3539, 0.9636, 0.9113], ["Mg", 0.8452, 0.8445, 0.658], ["Zr", 0.0988, 0.7867, 0.8331], ["Zr", 0.391, 0.8281, 0.8834], ["Zr", 0.8416, 0.3785, 0.9365], ["Mg", 0.6553, 0.5363, 0.7153], ["O", 0.4914, 0.5244, 0.7386], ["O", 0.6751, 0.1846, 0.9172], ["O", 0.3371, 0.676, 0.6326], ["Zr", 0.4768, 0.6783, 0.7614], ["O", 0.4782, 0.0509, 0.7487], ["O", 0.0336, 0.9204, 0.851], ["O", 0.3528, 0.0275, 0.6875], ["O", 0.349, 0.1688, 0.9642], ["Zr", 0.3391, 0.3403, 0.6606], ["O", 0.6673, 0.6658, 0.6806], ["Mg", 0.6872, 0.5067, 0.656], ["O", 0.2966, 0.5286, 0.8592], ["O", 0.4443, 0.2408, 0.8986], ["Zr", 0.0502, 0.1926, 0.9313], ["O", 0.1699, 0.34, 0.9646], ["O", 0.4365, 0.4989, 0.7948], ["O", 0.8354, 0.6679, 0.7378], ["O", 0.5011, 0.0099, 0.633], ["O", 0.83, 0.1632, 0.6327], ["O", 0.0081, 0.8378, 0.6826], ["O", 0.6572, 0.3157, 0.9651], ["O", 0.5849, 0.9138, 0.895], ["Zr", 0.9998, 0.6942, 0.7137], ["O", 0.9908, 0.5012, 0.9652], ["Mg", 0.7992, 0.1831, 0.8853], ["Mg", 0.1525, 0.5071, 0.6546], ["O", 0.3479, 0.192, 0.632], ["O", 0.6828, 0.3605, 0.7349], ["O", 0.9729, 0.3536, 0.9083], ["O", 0.6579, 0.8516, 0.751], ["O", 0.8402, 0.6757, 0.9652], ["Mg", 0.6708, 0.0299, 0.6598], ["Mg", 0.8394, 0.5399, 0.767], ["Mg", 0.1512, 0.0969, 0.8212], ["O", 0.7431, 0.4765, 0.9149], ["O", 0.5024, 0.5671, 0.9088], ["O", 0.9871, 0.0075, 0.6328], ["O", 0.6727, 0.8303, 0.961], ["O", 0.6627, 0.185, 0.6863], ["O", 0.289, 0.9089, 0.8556], ["Mg", 0.1234, 0.5079, 0.8836], ["O", 0.3154, 0.1826, 0.7329], ["O", 0.8626, 0.1956, 0.741], ["Zr", 0.5087, 0.6931, 0.6635], ["O", 0.5608, 0.4439, 0.854], ["Zr", 0.488, 0.1557, 0.9369], ["Zr", 0.3329, 0.344, 0.762], ["Zr", 0.8397, 0.3385, 0.706], ["O", 0.5091, 0.5063, 0.9643], ["O", 0.2008, 0.4312, 0.7509], ["O", 0.4986, 0.5104, 0.6324], ["O", 0.1821, 0.8726, 0.7344]]}, "structure_after_r2scan": {"lattice_angstrom": [[9.228, 5.328, 0.0], [-9.228, 5.328, 0.0], [0.0, 0.0, 45.967]], "sites_fractional": [["Si", 0.9994, 0.5012, 0.5959], ["Si", 0.1665, 0.8344, 0.5961], ["Si", 0.9968, 0.9998, 0.5976], ["Si", 0.1641, 0.3329, 0.5961], ["Si", 0.3317, 0.668, 0.5961], ["Si", 0.3333, 0.169, 0.5958], ["Si", 0.4984, 0.5005, 0.5957], ["Si", 0.6657, 0.8347, 0.5964], ["Si", 0.4998, 0.0022, 0.5963], ["Si", 0.6664, 0.3352, 0.5962], ["Si", 0.8339, 0.6677, 0.5961], ["Si", 0.831, 0.1659, 0.5974], ["C", 0.1669, 0.6678, 0.5821], ["C", 0.3334, 0.002, 0.5829], ["C", 0.1649, 0.1664, 0.5833], ["C", 0.3318, 0.5006, 0.583], ["C", 0.4992, 0.8345, 0.5831], ["C", 0.4994, 0.3353, 0.5822], ["C", 0.6659, 0.6675, 0.5832], ["C", 0.8314, 0.9999, 0.5828], ["C", 0.6661, 0.1678, 0.583], ["C", 0.8329, 0.5012, 0.5825], ["C", 0.9995, 0.8348, 0.583], ["C", 0.9981, 0.3328, 0.5831], ["Si", 0.1668, 0.6668, 0.5414], ["Si", 0.3334, 0.0004, 0.5416], ["Si", 0.166, 0.1662, 0.5418], ["Si", 0.3328, 0.4999, 0.5415], ["Si", 0.4999, 0.8337, 0.5416], ["Si", 0.4999, 0.3337, 0.5413], ["Si", 0.6667, 0.6668, 0.5416], ["Si", 0.8328, 0.9998, 0.5418], ["Si", 0.6667, 0.1667, 0.5417], ["Si", 0.8333, 0.5002, 0.5415], ["Si", 0.9998, 0.8336, 0.5418], ["Si", 0.9994, 0.3329, 0.5417], ["C", 0.1667, 0.5, 0.5278], ["C", 0.3333, 0.8333, 0.5278], ["C", 0.1667, 1.0, 0.5278], ["C", 0.3333, 0.3333, 0.5278], ["C", 0.5, 0.6667, 0.5278], ["C", 0.5, 0.1667, 0.5278], ["C", 0.6667, 0.5, 0.5278], ["C", 0.8333, 0.8333, 0.5278], ["C", 0.6667, 1.0, 0.5278], ["C", 0.8333, 0.3333, 0.5278], ["C", 0.0, 0.6667, 0.5278], ["C", 0.0, 0.1667, 0.5278], ["Si", 0.1667, 0.5, 0.4866], ["Si", 0.3333, 0.8333, 0.4866], ["Si", 0.1667, 1.0, 0.4866], ["Si", 0.3333, 0.3333, 0.4866], ["Si", 0.5, 0.6667, 0.4866], ["Si", 0.5, 0.1667, 0.4866], ["Si", 0.6667, 0.5, 0.4866], ["Si", 0.8333, 0.8333, 0.4866], ["Si", 0.6667, 1.0, 0.4866], ["Si", 0.8333, 0.3333, 0.4866], ["Si", 0.0, 0.6667, 0.4866], ["Si", 0.0, 0.1667, 0.4866], ["C", 0.1667, 0.6667, 0.4729], ["C", 0.3333, 0.0, 0.4729], ["C", 0.1667, 0.1667, 0.4729], ["C", 0.3333, 0.5, 0.4729], ["C", 0.5, 0.8333, 0.4729], ["C", 0.5, 0.3333, 0.4729], ["C", 0.6667, 0.6667, 0.4729], ["C", 0.8333, 0.0, 0.4729], ["C", 0.6667, 0.1667, 0.4729], ["C", 0.8333, 0.5, 0.4729], ["C", 0.0, 0.8333, 0.4729], ["C", 0.0, 0.3333, 0.4729], ["Si", 0.1667, 0.6667, 0.4318], ["Si", 0.3333, 0.0, 0.4318], ["Si", 0.1667, 0.1667, 0.4318], ["Si", 0.3333, 0.5, 0.4318], ["Si", 0.5, 0.8333, 0.4318], ["Si", 0.5, 0.3333, 0.4318], ["Si", 0.6667, 0.6667, 0.4318], ["Si", 0.8333, 0.0, 0.4318], ["Si", 0.6667, 0.1667, 0.4318], ["Si", 0.8333, 0.5, 0.4318], ["Si", 0.0, 0.8333, 0.4318], ["Si", 0.0, 0.3333, 0.4318], ["C", 1.0, 0.5, 0.4183], ["C", 0.1667, 0.8333, 0.4183], ["C", 0.0, 0.0, 0.4183], ["C", 0.1667, 0.3333, 0.4183], ["C", 0.3333, 0.6667, 0.4183], ["C", 0.3333, 0.1667, 0.4183], ["C", 0.5, 0.5, 0.4183], ["C", 0.6667, 0.8333, 0.4183], ["C", 0.5, 1.0, 0.4183], ["C", 0.6667, 0.3333, 0.4183], ["C", 0.8333, 0.6667, 0.4183], ["C", 0.8333, 0.1667, 0.4183], ["Si", 1.0, 0.5, 0.3771], ["Si", 0.1667, 0.8333, 0.3771], ["Si", 0.0, 0.0, 0.3771], ["Si", 0.1667, 0.3333, 0.3771], ["Si", 0.3333, 0.6667, 0.3771], ["Si", 0.3333, 0.1667, 0.3771], ["Si", 0.5, 0.5, 0.3771], ["Si", 0.6667, 0.8333, 0.3771], ["Si", 0.5, 1.0, 0.3771], ["Si", 0.6667, 0.3333, 0.3771], ["Si", 0.8333, 0.6667, 0.3771], ["Si", 0.8333, 0.1667, 0.3771], ["C", 0.1667, 0.6667, 0.3634], ["C", 0.3333, 0.0, 0.3634], ["C", 0.1667, 0.1667, 0.3634], ["C", 0.3333, 0.5, 0.3634], ["C", 0.5, 0.8333, 0.3634], ["C", 0.5, 0.3333, 0.3634], ["C", 0.6667, 0.6667, 0.3634], ["C", 0.8333, 0.0, 0.3634], ["C", 0.6667, 0.1667, 0.3634], ["C", 0.8333, 0.5, 0.3634], ["C", 0.0, 0.8333, 0.3634], ["C", 0.0, 0.3333, 0.3634], ["H", 0.1667, 0.6667, 0.3401], ["H", 0.3333, 0.0, 0.3401], ["H", 0.1667, 0.1667, 0.3401], ["H", 0.3333, 0.5, 0.3401], ["H", 0.5, 0.8333, 0.3401], ["H", 0.5, 0.3333, 0.3401], ["H", 0.6667, 0.6667, 0.3401], ["H", 0.8333, 0.0, 0.3401], ["H", 0.6667, 0.1667, 0.3401], ["H", 0.8333, 0.5, 0.3401], ["H", 0.0, 0.8333, 0.3401], ["H", 0.0, 0.3333, 0.3401], ["Si", 0.9997, 0.4998, 0.0004], ["Si", 0.1643, 0.8312, 0.9992], ["Si", 0.0012, 0.0035, 0.9995], ["Si", 0.1682, 0.3334, 1.0], ["Si", 0.3342, 0.6623, 0.9998], ["Si", 0.335, 0.165, 0.9997], ["Si", 0.5032, 0.4997, 0.9998], ["Si", 0.6673, 0.8313, 0.998], ["Si", 0.4982, 0.9937, 0.0001], ["Si", 0.665, 0.329, 0.0008], ["Si", 0.8324, 0.6653, 0.0009], ["Si", 0.8375, 0.1677, 0.9996], ["C", 0.1673, 0.6661, 0.0131], ["C", 0.3327, 0.9972, 0.0132], ["C", 0.1688, 0.1668, 0.0132], ["C", 0.3351, 0.4977, 0.0136], ["C", 0.5006, 0.8302, 0.0133], ["C", 0.5005, 0.3319, 0.0136], ["C", 0.6671, 0.6666, 0.0137], ["C", 0.8336, 0.9999, 0.0129], ["C", 0.6671, 0.1629, 0.0131], ["C", 0.8318, 0.4976, 0.0138], ["C", 0.0, 0.8345, 0.0131], ["C", 0.0016, 0.3336, 0.0136], ["Si", 0.1669, 0.6668, 0.0544], ["Si", 0.3329, 0.9991, 0.0545], ["Si", 0.1671, 0.1667, 0.0545], ["Si", 0.3337, 0.4995, 0.0546], ["Si", 0.5002, 0.8327, 0.0544], ["Si", 0.5, 0.3332, 0.0547], ["Si", 0.6664, 0.6669, 0.0546], ["Si", 0.8331, 0.9998, 0.0543], ["Si", 0.6668, 0.1656, 0.0546], ["Si", 0.8327, 0.4994, 0.0548], ["Si", 0.0001, 0.8339, 0.0545], ["Si", 0.0003, 0.3332, 0.0547], ["C", 0.1667, 0.5, 0.0684], ["C", 0.3333, 0.8333, 0.0684], ["C", 0.1667, 1.0, 0.0684], ["C", 0.3333, 0.3333, 0.0684], ["C", 0.5, 0.6667, 0.0684], ["C", 0.5, 0.1667, 0.0684], ["C", 0.6667, 0.5, 0.0684], ["C", 0.8333, 0.8333, 0.0684], ["C", 0.6667, 1.0, 0.0684], ["C", 0.8333, 0.3333, 0.0684], ["C", 0.0, 0.6667, 0.0684], ["C", 0.0, 0.1667, 0.0684], ["Si", 0.1667, 0.5, 0.1096], ["Si", 0.3333, 0.8333, 0.1096], ["Si", 0.1667, 1.0, 0.1096], ["Si", 0.3333, 0.3333, 0.1096], ["Si", 0.5, 0.6667, 0.1096], ["Si", 0.5, 0.1667, 0.1096], ["Si", 0.6667, 0.5, 0.1096], ["Si", 0.8333, 0.8333, 0.1096], ["Si", 0.6667, 1.0, 0.1096], ["Si", 0.8333, 0.3333, 0.1096], ["Si", 0.0, 0.6667, 0.1096], ["Si", 0.0, 0.1667, 0.1096], ["C", 0.1667, 0.6667, 0.1233], ["C", 0.3333, 0.0, 0.1233], ["C", 0.1667, 0.1667, 0.1233], ["C", 0.3333, 0.5, 0.1233], ["C", 0.5, 0.8333, 0.1233], ["C", 0.5, 0.3333, 0.1233], ["C", 0.6667, 0.6667, 0.1233], ["C", 0.8333, 0.0, 0.1233], ["C", 0.6667, 0.1667, 0.1233], ["C", 0.8333, 0.5, 0.1233], ["C", 0.0, 0.8333, 0.1233], ["C", 0.0, 0.3333, 0.1233], ["Si", 0.1667, 0.6667, 0.1643], ["Si", 0.3333, 0.0, 0.1643], ["Si", 0.1667, 0.1667, 0.1643], ["Si", 0.3333, 0.5, 0.1643], ["Si", 0.5, 0.8333, 0.1643], ["Si", 0.5, 0.3333, 0.1643], ["Si", 0.6667, 0.6667, 0.1643], ["Si", 0.8333, 0.0, 0.1643], ["Si", 0.6667, 0.1667, 0.1643], ["Si", 0.8333, 0.5, 0.1643], ["Si", 0.0, 0.8333, 0.1643], ["Si", 0.0, 0.3333, 0.1643], ["C", 1.0, 0.5, 0.1779], ["C", 0.1667, 0.8333, 0.1779], ["C", 0.0, 0.0, 0.1779], ["C", 0.1667, 0.3333, 0.1779], ["C", 0.3333, 0.6667, 0.1779], ["C", 0.3333, 0.1667, 0.1779], ["C", 0.5, 0.5, 0.1779], ["C", 0.6667, 0.8333, 0.1779], ["C", 0.5, 1.0, 0.1779], ["C", 0.6667, 0.3333, 0.1779], ["C", 0.8333, 0.6667, 0.1779], ["C", 0.8333, 0.1667, 0.1779], ["Si", 1.0, 0.5, 0.2191], ["Si", 0.1667, 0.8333, 0.2191], ["Si", 0.0, 0.0, 0.2191], ["Si", 0.1667, 0.3333, 0.2191], ["Si", 0.3333, 0.6667, 0.2191], ["Si", 0.3333, 0.1667, 0.2191], ["Si", 0.5, 0.5, 0.2191], ["Si", 0.6667, 0.8333, 0.2191], ["Si", 0.5, 1.0, 0.2191], ["Si", 0.6667, 0.3333, 0.2191], ["Si", 0.8333, 0.6667, 0.2191], ["Si", 0.8333, 0.1667, 0.2191], ["C", 0.1667, 0.6667, 0.2328], ["C", 0.3333, 0.0, 0.2328], ["C", 0.1667, 0.1667, 0.2328], ["C", 0.3333, 0.5, 0.2328], ["C", 0.5, 0.8333, 0.2328], ["C", 0.5, 0.3333, 0.2328], ["C", 0.6667, 0.6667, 0.2328], ["C", 0.8333, 0.0, 0.2328], ["C", 0.6667, 0.1667, 0.2328], ["C", 0.8333, 0.5, 0.2328], ["C", 0.0, 0.8333, 0.2328], ["C", 0.0, 0.3333, 0.2328], ["H", 0.1667, 0.6667, 0.2561], ["H", 0.3333, 0.0, 0.2561], ["H", 0.1667, 0.1667, 0.2561], ["H", 0.3333, 0.5, 0.2561], ["H", 0.5, 0.8333, 0.2561], ["H", 0.5, 0.3333, 0.2561], ["H", 0.6667, 0.6667, 0.2561], ["H", 0.8333, 0.0, 0.2561], ["H", 0.6667, 0.1667, 0.2561], ["H", 0.8333, 0.5, 0.2561], ["H", 0.0, 0.8333, 0.2561], ["H", 0.0, 0.3333, 0.2561], ["O", 0.8348, 0.6679, 0.6324], ["Zr", 0.8112, 0.9772, 0.7257], ["O", 0.0437, 0.3907, 0.8], ["O", 0.8165, 0.9913, 0.6827], ["O", 0.8481, 0.1761, 0.9629], ["O", 0.2368, 0.3124, 0.9102], ["Mg", 0.9863, 0.165, 0.6571], ["O", 0.145, 0.1843, 0.7879], ["O", 0.0418, 0.5775, 0.852], ["O", 0.0075, 0.0163, 0.9635], ["Mg", 0.8874, 0.4017, 0.8265], ["O", 0.867, 0.049, 0.9064], ["Mg", 0.2599, 0.4642, 0.817], ["O", 0.2599, 0.1835, 0.8537], ["O", 0.3235, 0.6511, 0.7954], ["Mg", 0.0128, 0.2413, 0.7693], ["Mg", 0.0072, 0.6703, 0.6522], ["O", 0.6589, 0.8289, 0.633], ["Mg", 0.9964, 0.845, 0.9436], ["Mg", 0.6552, 0.3377, 0.8772], ["Mg", 0.7071, 0.9981, 0.9394], ["O", 0.1574, 0.1762, 0.6808], ["O", 0.0096, 0.6341, 0.7934], ["O", 0.1687, 0.8294, 0.6314], ["O", 0.772, 0.2707, 0.8573], ["O", 0.0064, 0.5107, 0.6311], ["O", 0.1653, 0.3342, 0.6326], ["O", 0.8399, 0.508, 0.6864], ["O", 0.1609, 0.6697, 0.6852], ["Mg", 0.4986, 0.1771, 0.712], ["O", 0.8395, 0.7531, 0.9121], ["O", 0.3325, 0.653, 0.9645], ["O", 0.6584, 0.3374, 0.6314], ["O", 0.2717, 0.6545, 0.9066], ["Zr", 0.1367, 0.5682, 0.7732], ["O", 0.4282, 0.2132, 0.7843], ["Zr", 0.6843, 0.5872, 0.9316], ["Mg", 0.3503, 0.8451, 0.7138], ["Mg", 0.3437, 0.4985, 0.9409], ["O", 0.322, 0.5015, 0.6798], ["O", 0.1562, 0.8271, 0.9632], ["O", 0.5049, 0.3359, 0.6826], ["Mg", 0.3248, 0.8443, 0.6556], ["O", 0.4917, 0.9846, 0.9635], ["Zr", 0.2897, 0.0076, 0.7649], ["O", 0.725, 0.3745, 0.7977], ["O", 0.9891, 0.5027, 0.7379], ["O", 0.4855, 0.8387, 0.6823], ["Mg", 0.9121, 0.9108, 0.8865], ["Mg", 0.5104, 0.1734, 0.6538], ["O", 0.313, 0.6749, 0.7387], ["Mg", 0.5464, 0.3775, 0.8125], ["Zr", 0.389, 0.3971, 0.8775], ["Zr", 0.2586, 0.0444, 0.883], ["O", 0.9997, 0.9989, 0.7319], ["O", 0.0126, 0.3491, 0.6863], ["Mg", 0.2894, 0.7812, 0.943], ["Mg", 0.6111, 0.2144, 0.7698], ["O", 0.1899, 0.9284, 0.8024], ["O", 0.101, 0.007, 0.9096], ["Mg", 0.1851, 0.4985, 0.7116], ["Zr", 0.1525, 0.0115, 0.7008], ["O", 0.3599, 0.9468, 0.9111], ["Mg", 0.8403, 0.8353, 0.6572], ["Zr", 0.0789, 0.7603, 0.8326], ["Zr", 0.3873, 0.8198, 0.8808], ["Zr", 0.8485, 0.3549, 0.9362], ["Mg", 0.6417, 0.5118, 0.7149], ["O", 0.4775, 0.4995, 0.7384], ["O", 0.6744, 0.156, 0.9186], ["O", 0.3336, 0.6692, 0.6326], ["Zr", 0.4657, 0.6539, 0.7617], ["O", 0.469, 0.0241, 0.7485], ["O", 0.0096, 0.8918, 0.8494], ["O", 0.3411, 0.0094, 0.687], ["O", 0.3504, 0.1624, 0.964], ["Zr", 0.3338, 0.3281, 0.6604], ["O", 0.6603, 0.6528, 0.681], ["Mg", 0.6829, 0.4984, 0.6556], ["O", 0.2764, 0.4803, 0.8579], ["O", 0.4458, 0.2196, 0.8981], ["Zr", 0.0543, 0.1827, 0.931], ["O", 0.1695, 0.3336, 0.9641], ["O", 0.4289, 0.471, 0.7946], ["O", 0.8213, 0.6423, 0.7384], ["O", 0.4986, 0.003, 0.6327], ["O", 0.8275, 0.1568, 0.6328], ["O", 0.9963, 0.8202, 0.6831], ["O", 0.6581, 0.3119, 0.9645], ["O", 0.5904, 0.916, 0.8773], ["Zr", 0.9858, 0.6747, 0.7141], ["O", 0.9857, 0.4929, 0.9649], ["Mg", 0.7541, 0.1178, 0.8824], ["Mg", 0.1493, 0.4985, 0.6546], ["O", 0.3452, 0.184, 0.6319], ["O", 0.6728, 0.3364, 0.7348], ["O", 0.9932, 0.341, 0.911], ["O", 0.6468, 0.8265, 0.7513], ["O", 0.8345, 0.6676, 0.9653], ["Mg", 0.6661, 0.017, 0.6586], ["Mg", 0.8262, 0.5094, 0.7664], ["Mg", 0.1417, 0.0692, 0.8212], ["O", 0.745, 0.448, 0.9136], ["O", 0.5058, 0.548, 0.9076], ["O", 0.9851, 0.9997, 0.6329], ["O", 0.6709, 0.8337, 0.9627], ["O", 0.6545, 0.1686, 0.6855], ["O", 0.268, 0.8843, 0.8562], ["Mg", 0.1226, 0.4898, 0.8826], ["O", 0.3052, 0.1568, 0.7331], ["O", 0.8471, 0.1716, 0.7406], ["Zr", 0.5036, 0.6811, 0.6632], ["O", 0.5597, 0.4186, 0.8532], ["Zr", 0.491, 0.1469, 0.9379], ["Zr", 0.3238, 0.318, 0.7619], ["Zr", 0.831, 0.3203, 0.7052], ["O", 0.5101, 0.5028, 0.9641], ["O", 0.1876, 0.4015, 0.7507], ["O", 0.4947, 0.5018, 0.6326], ["O", 0.1689, 0.8521, 0.7339]]}, "definitions": "The barrier for holes is the channel's valence edge less the insulator's, and that for electrons is the insulator's conduction edge less the channel's. By our own rule, the glass's valence edge passes over one filled level for every 20 anions, which in oxides usually puts it 0.2 to 0.7 eV under the highest, and with nitrogen can put it further. Its conduction edge passes over up to as many empty levels that are spread over fewer than ten atoms.", "run_times": ["r²SCAN and HSE06 on the channel's crystal (8 atoms): 8 s on 16 vCPUs (Intel Xeon).", "melt, quench and vibrations of the glass with PET-MAD, 6 runs (113 atoms): 1,947 to 2,046 s each on 4 vCPUs (AMD EPYC).", "r²SCAN relaxation of the glass in the DFT code, 6 runs (113 atoms): 136 to 338 s each on 16 vCPUs (AMD EPYC, Intel Xeon).", "levels of the glass in the DFT code, once with HSE06 and twice with dielectric-dependent PBE0, 6 runs (113 atoms): 216 to 600 s each on 16 vCPUs (AMD EPYC, Intel Xeon).", "melt and quench of the insulator on the channel with PET-MAD, 10 runs (288 atoms): 755 to 1,910 s each on 16 vCPUs (AMD EPYC, Intel Xeon).", "r²SCAN relaxation of the stack in the DFT code, 10 runs (384 atoms): 189 to 388 s each on 16 vCPUs (AMD EPYC, Intel Xeon)."]}